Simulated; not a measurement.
{"formula": "NiNbO4", "space_group": "I4_1md", "property": "band gap and magnetic moments under pressure", "method": {"name": "r²SCAN+U (U = 2.4 eV on Ni), from cells of slightly less and more volume with the shape and atoms relaxed, at 0 K", "program": "dft", "known_error": "In our tests of r²SCAN on nine mostly stiff crystals without moments, the gap's dE/d ln V was on average 1.0 eV from the measured one and its dE/dP 7 meV per GPa, though a soft crystal's error per GPa can be many times that, and those tests say nothing of a magnet's slopes."}, "notes": ["The remaining notes are on the crystal's structure and ground state.", "In our tests on oxides, the gap in r²SCAN with a U missed measured ones by 0.5 eV on average, and was about as often too wide as too narrow.", "r²SCAN+U can choose the wrong magnetic order, or give one to a crystal that really has none."], "caution": "Some of these results are doubtful; see the notes after them.", "structure": {"cell": {"a": 6.622, "c": 5.869}, "sites": [["Ni", "4a", 0, 0, 0], ["Nb", "4a", 0, 0, 0.4952], ["O", "8b", 0, 0.1899, 0.2461], ["O", "8b", 0, 0.1967, 0.7572]], "relaxed_in": "r²SCAN+U (U = 2.4 eV on Ni)", "starting_structure": "a calculated one from the Alexandria database"}, "values": {"gap_slope_with_pressure_meV_per_GPa": 16.2, "gap_slope_with_log_volume_eV": -2.89, "least_direct_gap_slope_with_log_volume_eV": null, "log_moment_slope_with_log_volume": 1.47, "hydrostatic_bulk_modulus_GPa": 179}, "ground_state": {"method": "r²SCAN+U", "program": "dft", "energy_above_hull_meV_per_atom": 110, "band_gap_eV": 0.85, "magnetic_order": "ferromagnetic"}, "notes_on_the_results": {"notes": ["With 2% less and more volume (steps of 0.02 in ln V), and the shape and atoms relaxed, in the same magnetic order, the pressure changes by +3.79 and −3.37 GPa, which is a bulk modulus of 179 GPa. Each 1% of volume changes a by 0.41% and c by 0.17%.", "The r²SCAN+U gap changes by +63 meV when squeezed and by −53 meV when stretched, so dE/d ln V is −2.89 eV and dE/dP is 16.2 meV per GPa.", "The least direct gap changes by +32 meV when squeezed and by −59 meV when stretched. Those make no single slope. The squeezed side alone gives a dE/d ln V of −1.59 eV and the stretched side −2.96, and neither counts as a result.", "The integral of the spin density's size, which is 0.26 μB per atom, changes by −2.84% when squeezed and by +3.03% when stretched, so d ln m/d ln V is 1.47. The net moment doesn't change.", "The remaining notes are on the crystal's structure and ground state.", "Another structure of this formula, one built by analogy with a form of FeNbO₄, in space group C2/m, lies 5 meV per atom below the crystal."]}, "run_times": {"this_property": ["r²SCAN+U relaxation in a fixed cell, 5 runs (12 atoms, 7×7×7 k-mesh, spin-polarised): from 11 s (2 steps) to 26 s (5 steps) on 16 vCPUs, summing to 84 s.", "r²SCAN+U single point with band energies, 3 runs (12 atoms, 7×7×7 k-mesh, spin-polarised): from 7 s to 14 s (both of those: bands at 41 k-points) on 16 vCPUs (AMD EPYC), summing to 34 s.", "Together these used 31 vCPU-minutes."]}}